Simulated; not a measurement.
{"formula": "HfP2O7", "space_group": "Pnnm", "property": "electric field gradients and quadrupole couplings", "method": {"name": "r²SCAN", "program": "dft", "known_error": "In our tests on 74 crystals, 83 quadrupole couplings of various elements lay typically 10% from the measured ones, and within 25% four times in five, though small ones can be far off."}, "notes": ["The gradients are for atoms at rest. Vzz is the tensor's principal value of largest size. A coupling is the size of eQVzz/h, for the isotope's tabulated quadrupole moment Q (Stone, IAEA, INDC(NDS)-0833, 2021). A site's number counts its element's sites in the structure's order.", "Spin–orbit coupling is left out, which can move the gradients at and beside Hf. In our tests it moved some heavy elements' by next to nothing, and Bi's in Bi₂Se₃ by over half.", "The remaining notes are on the crystal's structure and ground state.", "The gap in r²SCAN is typically 20 to 30% too narrow, by our tests."], "caution": "Some of these results are doubtful; see the notes after them.", "values": {"sites": {"Hf": {"Vzz_1e21_V_per_m2": 2.94, "asymmetry": 0.81, "isotope": "177Hf", "quadrupole_coupling_size_MHz": 240, "highest_NQR_line_MHz": 47.7}, "P": {"Vzz_1e21_V_per_m2": 5.34, "asymmetry": 0.05}, "O1": {"Vzz_1e21_V_per_m2": 16.1, "asymmetry": 0.01, "Vzz_axis": "towards a neighbouring P", "isotope": "17O", "quadrupole_coupling_size_MHz": 9.98, "highest_NQR_line_MHz": 2.99}, "O2": {"Vzz_1e21_V_per_m2": 9.9, "asymmetry": 0.06, "Vzz_axis": "towards a neighbouring P", "isotope": "17O", "quadrupole_coupling_size_MHz": 6.13, "highest_NQR_line_MHz": 1.84}, "O3": {"Vzz_1e21_V_per_m2": 9.86, "asymmetry": 0.05, "Vzz_axis": "towards a neighbouring P", "isotope": "17O", "quadrupole_coupling_size_MHz": 6.1, "highest_NQR_line_MHz": 1.83}}}, "structure": {"cell": {"a": 6.773, "b": 8.443, "c": 5.412}, "sites": [["Hf", "2a", 0, 0, 0], ["P", "4g", 0.1895, 0.3927, 0], ["O", "2c", 0, 0.5, 0], ["O", "4g", 0.1194, 0.223, 0], ["O", "8h", 0.1971, 0.9326, 0.268]], "relaxed_in": "r²SCAN", "starting_structure": "a guess, made by putting other elements into another crystal's structure, and relaxing or resizing it with learned potentials"}, "ground_state": {"method": "r²SCAN", "program": "dft", "energy_above_hull_meV_per_atom": 20, "magnetic_order": "none"}, "notes_on_the_results": {"notes": ["By Löwdin's projections, O1's p orbital along the axis of Vzz holds 1.49 electrons, and the two across it 1.85 each on average; O2's p orbital along the axis of Vzz holds 1.55 electrons, and the two across it 1.78 each on average; O3's p orbital along the axis of Vzz holds 1.55 electrons, and the two across it 1.78 each on average. These counts move charge from anions to cations, so they compare only between sites with like neighbours, and to about 0.03 electron. In our tests such counts followed large changes of a gradient, but not always those of about 10%.", "Where the asymmetry is near 1, Vzz's sign and axis say little.", "The remaining notes are on the crystal's structure and ground state.", "The crystal lies 20 meV per atom above another structure of this formula, one from the Materials Project in space group P2_1/c."]}, "run_times": {"this_property": ["r²SCAN single point with electric field gradients (20 atoms, 120 k-points): 23 s on 4 vCPUs (AMD EPYC).", "r²SCAN single point (20 atoms, 120 k-points): 23 s on 4 vCPUs (AMD EPYC).", "Together these used 3.1 vCPU-minutes."]}}